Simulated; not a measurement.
{"molecule": "Ru(C2H4)(CO)", "what": "How carbonyl(ethylene)ruthenium ionises, takes up an electron and breaks into ions, in the gas", "formula": "C3H4ORu", "ligands": {"C2H4": "ethylene", "CO": "carbonyl"}, "about": "Each species is calculated as one molecule in vacuum, in its lowest form found. Molecules are chosen to fill series, and some have never been made.", "series": ["The ions of M(C2H4)(CO), in the gas", "The ions of Ru(CO)L (L neutral), in the gas", "The ions of Ru(C2H4)(CO)ₙ, in the gas", "Ions by the loss of C2H4 from M(C2H4)(CO), in the gas", "Ions by the loss of L from Ru(CO)L (L neutral), in the gas", "Ions by the loss of C2H4 from Ru(C2H4)(CO)ₙ, in the gas", "Ions by the loss of CO from M(C2H4)(CO), in the gas", "Ions by the loss of CO from Ru(CO)L (L neutral), in the gas", "Ions by the loss of CO from Ru(C2H4)(CO)ₙ, in the gas"], "method": {"program": "PySCF 2.15.1, with density fitting. Our own code converges most of its orbitals, by direct minimisation, moves the atoms, and does some of its sums in a faster order.", "structures": "Relaxed in ωB97X-D3(BJ) and def2-TZVP (def2-SVP on C and H past 12 atoms), with core potentials beyond Kr, and with diffuse s and p functions for an anion. Differences of its forces gave the harmonic vibrations. Hirshfeld's charges and spins rest on spherical, spin-restricted Hartree–Fock atoms in their ground configurations, with fractional fillings.", "search": "A neutral's shapes, conformers and spins were searched with the learned potential OrbMol-v2, and then with DFT. Each ion was relaxed in its likely spins, first in def2-SVP, from the neutral's structure, from forms that the potential proposed and, with up to 8 atoms, from stretched and bent ones. It's the lowest form that any start reached, even if its bonds changed. Other isomers weren't searched for, and may lie lower.", "energies": "Differences of single points on those structures, with all electrons and scalar relativity (X2C), in x2c-TZVPPall with diffuse s, p and d functions (on H, x2c-TZVPall with a diffuse s). Each electronic state is the lowest found in ωB97X-D3(BJ), and the other methods start from it. Open shells are unrestricted, and so is a singlet where that was found to lower it. The main method is ωB97M-V, whose VV10 term is added after convergence, and B2GP-PLYP is a double hybrid. Each species has the spin that is lowest in ωB97M-V, unless all three other functionals put another lower. PBE0, and r²SCAN more so, tend to spread a hole or an extra electron too widely, which makes such ions too stable. An anion counts only if it holds its electron, in ωB97M-V and at its own structure, since the energy of one that doesn't depends on the basis.", "CCSD(T)": "On BHandHLYP's determinant of the same state, in x2c-QZVPPall with diffuse s to f functions (on H, x2c-TZVPPall with diffuse s and p). The empty orbitals are cut to the natural ones with fillings over about 10⁻⁴, and MP2 adds the rest. The valence is correlated, with the outer core of groups 1 to 12 and the filled d shell of groups 13 and 14. It isn't extrapolated to a complete basis.", "shared_terms": "Every method's value includes the same spin–orbit shift, from two-component X2C with Boettger's screening, in a split-valence basis, with 30% exact and 70% non-collinear Slater exchange, whose spin part is scaled where a transition metal's spin would otherwise change. In tests that scaling itself lowered a state by up to 0.14 eV (2% of an ionisation energy), and which states had it isn't recorded. The shift can also miss much of a degenerate level's lowering, which matters most in small radicals of heavy metals. Adiabatic values and thresholds are for 0 K, with the same unscaled zero-point energies. Vertical ones have none. An affinity is positive where the anion lies below the neutral.", "neutrals_whose_search_was_refined_in_PBE0-D3(BJ)_in_dft": ["C2H4", "CO"]}, "checks_against_measurements": ["On 24 measured vertical ionisation energies of transition metals' compounds (d⁰ and d¹⁰ halides and oxides, metallocenes and two carbonyls), ωB97M-V is off by a mean of 0.22 eV (2.3%), which passes the limit of 5% that was set beforehand, as do its trends. It had no case like this one, so this counts as unchecked.", "On 23 measured adiabatic ionisation energies of transition metals' compounds (small oxides, carbonyls, Cp compounds and three monofluorides), ωB97M-V is off by a mean of 0.22 eV (2.9%), which passes the limit of 5% that was set beforehand, as do its trends. It had no case like this one, so this counts as unchecked.", "On 36 measured adiabatic electron affinities of transition metals' compounds (mostly oxides and carbonyls, with only two halides), ωB97M-V is off by a mean of 0.20 eV (9.8%), which passes the limit of 12% that was set beforehand, as do its trends. It had no case like this one, so this counts as unchecked.", "On 14 measured vertical detachment energies (two thirds of them of metal halides' closed-shell anions), ωB97M-V is off by a mean of 0.13 eV (2.7%), but that is too few to judge. It gave no value for 1 more. Its mean signed error is -2.0%, and its largest is 0.22 eV. Its differences between related molecules are 17% off, and 5 of the 5 that are clearly not zero have the right sign. The other methods' mean errors are PBE0-D3(BJ) 11.1% on 14, r²SCAN-D4 15.0% on 14, B2GP-PLYP-D3(BJ) 5.4% on 14, CCSD(T) 1.2% on 14.", "On 16 measured thresholds of dissociative ionisation (of halomethanes, three hydrides and three carbonyls), ωB97M-V is off by a mean of 0.25 eV (2.1%), which passes the limit of 3% that was set beforehand, as do its trends. It had no case like this one, so this counts as unchecked.", "Vertical affinities and the other thresholds have no check of their own."], "check_of_the_search": "120 of these molecules, of up to 25 atoms, were drawn at random and calculated again from other starts, with twice the search. Of 63 main-group ones, 59 kept their ionisation energies and adiabatic affinity within 0.05 eV (about 0.5% of an ionisation energy), and in 1 a value changed by over 0.2 eV or only one search found the ion. Of 57 with a transition metal, 54 kept their ionisation energies and adiabatic affinity within 0.05 eV (about 0.5% of an ionisation energy), and in none a value changed by over 0.2 eV or only one search found the ion.", "check_in_a_second_code": "Psi4 1.11 repeated ωB97M-V's single points for 56 small molecules drawn at random, from its own first guess and with no search for the electronic state. Of 99 adiabatic ionisation energies and affinities, 88 agree within 0.02 eV (about 0.2% of an ionisation energy, or 1% of an affinity), and 9 differ by over 0.1 eV. In 8 of those Psi4's total energies are the higher, as they would be if it stopped in a higher state. The median difference is 0.3 meV. ", "doubts": ["Some of these results are doubtful; see the notes after them."], "ionisation": {"vertical_ionisation_energy": {"eV": {"ωB97M-V": 6.98, "PBE0-D3(BJ)": 7.01, "r²SCAN-D4": 7.03, "B2GP-PLYP-D3(BJ)": 7.28, "CCSD(T)": 7.2}, "agreement": "They agree on its sign, and span 0.30 eV (4% of ωB97M-V's).", "of_which_eV": {"spin–orbit": 0.0}}, "adiabatic_ionisation_energy": {"eV": {"ωB97M-V": 6.8, "PBE0-D3(BJ)": 6.92, "r²SCAN-D4": 7.0, "B2GP-PLYP-D3(BJ)": 7.23, "CCSD(T)": 7.12}, "agreement": "They agree on its sign, and span 0.43 eV (6% of ωB97M-V's).", "of_which_eV": {"zero-point": 0.02, "spin–orbit": -0.01}}, "the_ion's_relaxation_from_the_neutral's_structure_in_ωB97M-V_eV": -0.2, "the_orbital_that_is_emptied_in_ωB97M-V": {"percent_on": {"Ru 4d": 90, "Ru 5s": 4}, "rms_radius_Å": 1.2, "without_that_electron_it_is_a": "doublet"}}, "attachment": {"vertical_electron_affinity": {"eV": {"ωB97M-V": 0.55, "PBE0-D3(BJ)": 0.67, "r²SCAN-D4": 0.76, "B2GP-PLYP-D3(BJ)": 0.65, "CCSD(T)": 0.7}, "agreement": "They agree on its sign, and span 0.21 eV (38% of ωB97M-V's).", "of_which_eV": {"spin–orbit": 0.01}}, "adiabatic_electron_affinity": {"eV": {"ωB97M-V": 1.1, "PBE0-D3(BJ)": 1.13, "r²SCAN-D4": 1.22, "B2GP-PLYP-D3(BJ)": 1.12, "CCSD(T)": 1.17}, "agreement": "They agree on its sign, and span 0.12 eV (11% of ωB97M-V's).", "of_which_eV": {"zero-point": 0.08, "spin–orbit": 0.02}}, "anion's_vertical_detachment_energy": {"eV": {"ωB97M-V": 1.45, "PBE0-D3(BJ)": 1.43, "r²SCAN-D4": 1.56, "B2GP-PLYP-D3(BJ)": 1.71, "CCSD(T)": 1.69}, "agreement": "They agree on its sign, and span 0.28 eV (19% of ωB97M-V's).", "of_which_eV": {"spin–orbit": 0.0}}, "the_ion's_relaxation_from_the_neutral's_structure_in_ωB97M-V_eV": -0.46, "the_extra_electron's_orbital_in_the_relaxed_anion_in_ωB97M-V": {"percent_on": {"Ru 4d": 67, "Ru 5s": 25, "C 2p": 6}, "rms_radius_Å": 1.6, "without_that_electron_it_is_a": "triplet"}}, "breaking": {"a_threshold_is": "The least energy that an electron has to bring, for two parts at rest in their lowest forms. An ion can appear later than that, since no barrier or rate of breaking is calculated, and attachment happens only at the molecule's resonances, which aren't calculated either. A negative threshold means that the step gives out energy. To break a bond into neutrals or an ion pair, an electron usually has to excite the molecule first, which can take several eV more than the energy given. Only the breaks that are listed were calculated, and another, such as one within a ligand or the loss of H2 or HX, may need less.", "breaks": [{"parts": [{"species": "Ru(CO)", "name": "carbonylruthenium", "spins": {"Ru(CO)": "triplet", "Ru(CO)⁺": "quartet", "Ru(CO)⁻": "doublet"}, "in_ωB97M-V_eV": {"adiabatic ionisation energy": 7.4, "adiabatic electron affinity": 0.92}}, {"species": "C2H4", "name": "ethylene", "spins": {"C2H4": "singlet", "C2H4⁺": "doublet"}, "in_ωB97M-V_eV": {"adiabatic ionisation energy": 10.23}, "notes": ["No form of C2H4⁻ was found that holds its electron and lies less than 1 eV above C2H4, in ωB97X-D3(BJ) and without zero-point energy."]}], "thresholds": [{"bond dissociation energy at 0 K": "Ru(C2H4)(CO) → Ru(CO) + C2H4", "eV": {"ωB97M-V": 1.31, "PBE0-D3(BJ)": 1.49, "r²SCAN-D4": 1.61, "B2GP-PLYP-D3(BJ)": 1.72, "CCSD(T)": 1.64}, "agreement": "They agree on its sign, and span 0.41 eV (31% of ωB97M-V's).", "of_which_eV": {"zero-point": -0.09, "spin–orbit": -0.03}}, {"dissociative ionisation": "e⁻ + Ru(C2H4)(CO) → Ru(CO)⁺ + C2H4 + 2 e⁻", "eV": {"ωB97M-V": 8.7, "PBE0-D3(BJ)": 9.07, "r²SCAN-D4": 9.41, "B2GP-PLYP-D3(BJ)": 9.4, "CCSD(T)": 9.17}, "agreement": "They agree on its sign, and span 0.71 eV (8% of ωB97M-V's).", "of_which_eV": {"zero-point": -0.09, "spin–orbit": -0.02}, "dissociation_energy_of_Ru(C2H4)(CO)⁺_into_these_in_ωB97M-V_eV": 1.9}, {"dissociative ionisation": "e⁻ + Ru(C2H4)(CO) → Ru(CO) + C2H4⁺ + 2 e⁻", "eV": {"ωB97M-V": 11.54, "PBE0-D3(BJ)": 11.7, "r²SCAN-D4": 11.78, "B2GP-PLYP-D3(BJ)": 12.0, "CCSD(T)": 12.11}, "agreement": "They agree on its sign, and span 0.57 eV (5% of ωB97M-V's).", "of_which_eV": {"zero-point": -0.15, "spin–orbit": -0.03}, "dissociation_energy_of_Ru(C2H4)(CO)⁺_into_these_in_ωB97M-V_eV": 4.74}, {"dissociative attachment": "e⁻ + Ru(C2H4)(CO) → Ru(CO)⁻ + C2H4", "eV": {"ωB97M-V": 0.39, "PBE0-D3(BJ)": 0.45, "r²SCAN-D4": 0.41, "B2GP-PLYP-D3(BJ)": 0.65, "CCSD(T)": 0.31}, "agreement": "They agree on its sign, and span 0.34 eV (87% of ωB97M-V's).", "of_which_eV": {"zero-point": -0.1, "spin–orbit": -0.04}, "dissociation_energy_of_Ru(C2H4)(CO)⁻_into_these_in_ωB97M-V_eV": 1.49}, {"ion pair": "e⁻ + Ru(C2H4)(CO) → Ru(CO)⁻ + C2H4⁺ + e⁻", "eV": {"ωB97M-V": 10.62, "PBE0-D3(BJ)": 10.66, "r²SCAN-D4": 10.58, "B2GP-PLYP-D3(BJ)": 10.92, "CCSD(T)": 10.77}, "agreement": "They agree on its sign, and span 0.34 eV (3% of ωB97M-V's).", "of_which_eV": {"zero-point": -0.16, "spin–orbit": -0.04}}]}, {"parts": [{"species": "Ru(C2H4)", "name": "(ethylene)ruthenium", "spins": {"Ru(C2H4)": "triplet", "Ru(C2H4)⁺": "quartet", "Ru(C2H4)⁻": "doublet"}, "in_ωB97M-V_eV": {"adiabatic ionisation energy": 6.72, "adiabatic electron affinity": 0.38}}, {"species": "CO", "name": "carbon monoxide", "spins": {"CO": "singlet", "CO⁺": "doublet"}, "in_ωB97M-V_eV": {"adiabatic ionisation energy": 14.21}, "notes": ["No form of CO⁻ was found that holds its electron and lies less than 1 eV above CO, in ωB97X-D3(BJ) and without zero-point energy."]}], "thresholds": [{"bond dissociation energy at 0 K": "Ru(C2H4)(CO) → Ru(C2H4) + CO", "eV": {"ωB97M-V": 1.66, "PBE0-D3(BJ)": 2.05, "r²SCAN-D4": 2.32, "B2GP-PLYP-D3(BJ)": 2.33, "CCSD(T)": 2.11}, "agreement": "They agree on its sign, and span 0.67 eV (40% of ωB97M-V's).", "of_which_eV": {"zero-point": -0.13, "spin–orbit": -0.03}}, {"dissociative ionisation": "e⁻ + Ru(C2H4)(CO) → Ru(C2H4)⁺ + CO + 2 e⁻", "eV": {"ωB97M-V": 8.38, "PBE0-D3(BJ)": 8.84, "r²SCAN-D4": 9.23, "B2GP-PLYP-D3(BJ)": 9.15, "CCSD(T)": 8.92}, "agreement": "They agree on its sign, and span 0.85 eV (10% of ωB97M-V's).", "of_which_eV": {"zero-point": -0.11, "spin–orbit": -0.03}, "dissociation_energy_of_Ru(C2H4)(CO)⁺_into_these_in_ωB97M-V_eV": 1.58}, {"dissociative ionisation": "e⁻ + Ru(C2H4)(CO) → Ru(C2H4) + CO⁺ + 2 e⁻", "eV": {"ωB97M-V": 15.87, "PBE0-D3(BJ)": 16.03, "r²SCAN-D4": 16.15, "B2GP-PLYP-D3(BJ)": 16.36, "CCSD(T)": 16.11}, "agreement": "They agree on its sign, and span 0.49 eV (3% of ωB97M-V's).", "of_which_eV": {"zero-point": -0.12, "spin–orbit": -0.03}, "dissociation_energy_of_Ru(C2H4)(CO)⁺_into_these_in_ωB97M-V_eV": 9.07}, {"dissociative attachment": "e⁻ + Ru(C2H4)(CO) → Ru(C2H4)⁻ + CO", "eV": {"ωB97M-V": 1.27, "PBE0-D3(BJ)": 1.61, "r²SCAN-D4": 1.75, "B2GP-PLYP-D3(BJ)": 1.97, "CCSD(T)": 1.54}, "agreement": "They agree on its sign, and span 0.70 eV (55% of ωB97M-V's).", "of_which_eV": {"zero-point": -0.15, "spin–orbit": -0.04}, "dissociation_energy_of_Ru(C2H4)(CO)⁻_into_these_in_ωB97M-V_eV": 2.38}, {"ion pair": "e⁻ + Ru(C2H4)(CO) → Ru(C2H4)⁻ + CO⁺ + e⁻", "eV": {"ωB97M-V": 15.49, "PBE0-D3(BJ)": 15.58, "r²SCAN-D4": 15.58, "B2GP-PLYP-D3(BJ)": 15.99, "CCSD(T)": 15.53}, "agreement": "They agree on its sign, and span 0.50 eV (3% of ωB97M-V's).", "of_which_eV": {"zero-point": -0.15, "spin–orbit": -0.04}}]}], "notes": ["In ωB97M-V the lowest dissociative ionisation here is e⁻ + Ru(C2H4)(CO) → Ru(C2H4)⁺ + CO + 2 e⁻, at 8.38 eV. It's the lowest in the other methods too.", "In ωB97M-V the lowest dissociative attachment here is e⁻ + Ru(C2H4)(CO) → Ru(CO)⁻ + C2H4, at 0.39 eV. It's the lowest in the other methods too."]}, "structures": [{"species": "Ru(C2H4)(CO)", "spin": "singlet", "spins_relaxed": ["singlet", "triplet"], "electronic_energies_of_other_low_spins_over_this_one_eV": {"triplet": {"ωB97M-V": 0.08, "PBE0-D3(BJ)": 0.13, "r²SCAN-D4": 0.19, "B2GP-PLYP-D3(BJ)": 0.39}}, "starts_relaxed": {"by the learned potential": 50, "by DFT": 3}, "in_ωB97X-D3(BJ)": {"parts": [{"part": "Ru", "count": 1, "Hirshfeld_charge_e": 0.34}, {"part": "C2H4", "count": 1, "distances_Å": {"Ru–C": [2.05, 2.05]}, "Hirshfeld_charge_e": -0.18}, {"part": "CO", "count": 1, "distances_Å": {"Ru–C": 1.768}, "Hirshfeld_charge_e": -0.16}], "angles_degrees": {"C–Ru–C2H4": [92]}, "zero_point_energy_eV": 1.697, "atoms_Å": "Ru 0.000 0.000 0.000; C 0.221 0.811 1.869; C -0.323 -0.517 1.957; H -0.448 1.665 1.995; H 1.229 1.016 2.216; H -1.392 -0.639 2.147; H 0.269 -1.328 2.370; C 1.635 -0.671 0.021; O 2.704 -1.104 0.109"}}, {"species": "Ru(C2H4)(CO)⁺", "spin": "doublet", "⟨S²⟩_in_ωB97M-V": 0.75, "spins_relaxed": ["doublet", "quartet"], "electronic_energies_of_other_low_spins_over_this_one_eV": {"quartet": {"ωB97M-V": 0.25, "PBE0-D3(BJ)": 0.34, "r²SCAN-D4": 0.54, "B2GP-PLYP-D3(BJ)": 0.39}}, "starts_relaxed": {"by the learned potential": 44, "by DFT": 4}, "in_ωB97X-D3(BJ)": {"parts": [{"part": "Ru", "count": 1, "Hirshfeld_charge_e": 0.71, "Hirshfeld_spin": 1.0}, {"part": "C2H4", "count": 1, "distances_Å": {"Ru–C": [2.103, 2.103]}, "Hirshfeld_charge_e": 0.19, "Hirshfeld_spin": 0.02}, {"part": "CO", "count": 1, "distances_Å": {"Ru–C": 1.835}, "Hirshfeld_charge_e": 0.1, "Hirshfeld_spin": -0.01}], "angles_degrees": {"C–Ru–C2H4": [92]}, "zero_point_energy_eV": 1.718, "atoms_Å": "Ru 0.000 0.000 0.000; C 0.264 0.922 1.871; C -0.252 -0.373 2.054; H -0.406 1.781 1.884; H 1.301 1.141 2.100; H -1.321 -0.516 2.208; H 0.380 -1.172 2.426; C 1.705 -0.678 0.038; O 2.755 -1.088 0.118"}}, {"species": "Ru(C2H4)(CO)⁻", "spin": "doublet", "⟨S²⟩_in_ωB97M-V": 0.78, "spins_relaxed": ["doublet", "quartet"], "starts_relaxed": {"by the learned potential": 24, "by DFT": 3}, "in_ωB97X-D3(BJ)": {"parts": [{"part": "Ru", "count": 1, "Hirshfeld_charge_e": -0.03, "Hirshfeld_spin": 1.12}, {"part": "C2H4", "count": 1, "distances_Å": {"Ru–C": [2.057, 2.172]}, "Hirshfeld_charge_e": -0.5, "Hirshfeld_spin": -0.02}, {"part": "CO", "count": 1, "distances_Å": {"Ru–C": 1.829}, "Hirshfeld_charge_e": -0.47, "Hirshfeld_spin": -0.1}], "angles_degrees": {"C–Ru–C2H4": [137]}, "zero_point_energy_eV": 1.618, "atoms_Å": "Ru 0.000 0.000 0.000; C 0.209 1.794 0.984; C 1.485 1.542 0.366; H 0.093 1.675 2.062; H -0.454 2.555 0.571; H 2.325 1.250 0.997; H 1.774 2.136 -0.501; C -1.633 -0.813 0.135; O -2.712 -1.258 0.286"}}], "notes_on_the_results": {"doubts": ["ωB97M-V is 0.57 eV from CCSD(T) for e⁻ + Ru(C2H4)(CO) → Ru(CO) + C2H4⁺ + 2 e⁻ (and over 0.35 eV for 3 more thresholds), so the main value is unsure.", "CCSD(T) is unsure, since its triples move it by 0.85 eV for e⁻ + Ru(C2H4)(CO) → Ru(C2H4)⁺ + CO + 2 e⁻ (and over 0.6 eV for 1 more threshold).", "The triplet of Ru(C2H4)(CO) lies too close to its singlet to be sure of its spin.", "In the reference determinant of B2GP-PLYP-D3(BJ), Ru(C2H4)(CO)⁻ is a mixture of spins (⟨S²⟩ is 0.95, against 0.75 for a pure doublet), which makes B2GP-PLYP-D3(BJ) less sure.", "In the reference determinant of CCSD(T), Ru(CO)⁻ is a mixture of spins (⟨S²⟩ is 1.14, against 0.75 for a pure doublet), which makes CCSD(T) and B2GP-PLYP-D3(BJ) less sure.", "In ωB97M-V, Ru(C2H4)⁻ is a mixture of spins (⟨S²⟩ is 1.46, against 0.75 for a pure doublet), and no energy is corrected for that."]}, "run_times": ["search over shapes, conformers and spins, with the learned potential OrbMol-v2, 3 runs (3 to 9 atoms): 12 to 72 s each on 4 vCPUs (AMD EPYC, Intel Xeon).", "ωB97X-D3(BJ) relaxations of a neutral species, with its vibrations, and its single points in four functionals and with spin–orbit coupling, and its ions at that structure, its Hartree–Fock orbitals and its dipole in small fields, in PySCF, 5 runs (2 to 9 atoms): 21 to 1,022 s each on 4 vCPUs (AMD EPYC, Intel Xeon).", "CCSD(T) in a quadruple-zeta basis, in PySCF, 6 runs (9 atoms): 210 to 1,539 s each on 16 vCPUs (AMD EPYC, Intel Xeon).", "search over the ions' shapes, conformers and spins, with the learned potential OrbMol-v2, 4 runs (3 to 9 atoms): 19 to 42 s each on 4 vCPUs (AMD EPYC, Intel Xeon).", "ωB97X-D3(BJ) relaxations of a cation, with its vibrations, and its single points in four functionals and with spin–orbit coupling, in PySCF, 5 runs (2 to 9 atoms): 26 to 889 s each on 4 vCPUs (AMD EPYC, Intel Xeon).", "ωB97X-D3(BJ) relaxations of an anion, with its vibrations, and its single points in four functionals and with spin–orbit coupling, in PySCF, 3 runs (3 to 9 atoms): 444 to 2,733 s each on 4 vCPUs (AMD EPYC).", "CCSD(T) in a quadruple-zeta basis, in PySCF, 9 runs (3 to 7 atoms): 122 to 792 s each on 8 vCPUs (AMD EPYC, Intel Xeon).", "CCSD(T) in a quadruple-zeta basis, in PySCF, 4 runs (2 to 6 atoms): 7 to 25 s each on 4 vCPUs (AMD EPYC).", "ωB97X-D3(BJ) relaxations of an anion, in PySCF, 2 runs (2 to 6 atoms): 14 to 246 s each on 4 vCPUs (AMD EPYC, Intel Xeon)."]}